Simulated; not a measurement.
{"material": "amorphous Ga₄₃Sn₄₂Zn₉Al₆ oxide", "nominal_atomic_percent": {"Al": 2.25, "Ga": 16.14, "O": 62.48, "Sn": 15.76, "Zn": 3.38}, "how_its_cells_were_made": "The learned potential PET-MAD-S 1.6 cooled 6 melts of about 98 atoms (starting temperature 3300 to 3600 K) at 72 to 80 K/ps, with its pressure corrected to DFT's, to 45% of their starting temperature, and then to 300 K in a few ps. VASP, in r²SCAN+rVV10 without spin, then relaxed each glass's atoms and volume at 0 K. Springs kept the hot anions from pairing. So fast a quench leaves more disorder than a real glass has, and the composition may really crystallise or unmix.", "cell": "Number 3 of 6. One cell's values scatter about the glass's.", "atoms_in_the_cell": {"Al": 2, "Ga": 16, "O": 62, "Sn": 16, "Zn": 3}, "structure": {"method": "A learned potential's quench, last relaxed in r²SCAN+rVV10 by our DFT code.", "cubic_cell_side_angstrom": 10.644, "positions_angstrom": {"Al": [[9.58, 9.23, 8.18], [0.04, 7.69, 4.49]], "Ga": [[7.92, 7.77, 2.3], [7.82, 4.69, 2.74], [6.92, 5.17, 7.78], [7.83, 0.68, 9.18], [3.17, 5.41, 7.99], [5.55, 2.15, 7.39], [4.53, 4.66, 10.37], [3.34, 0.77, 5.15], [7.63, 3.99, 10.31], [8.05, 7.48, 9.83], [1.67, 8.07, 9.23], [3.55, 9.42, 2.45], [2.87, 6.06, 5.45], [6.02, 9.52, 0.3], [1.55, 3.13, 6.03], [1.59, 9.06, 6.25]], "O": [[10.35, 4.52, 8.91], [9.02, 7.43, 0.85], [1.36, 2.38, 7.71], [8.72, 4.36, 1.09], [0.32, 9.14, 10.26], [5.91, 3.49, 0.17], [9.59, 2.14, 6.47], [9.92, 9.85, 2.12], [7.39, 2.61, 5.29], [4.08, 5.26, 1.39], [7.12, 9.36, 1.84], [4.23, 1.52, 8.52], [9.27, 3.45, 3.31], [3.84, 7.61, 2.38], [4.26, 1.97, 2.92], [8.54, 4.85, 6.97], [8.26, 9.48, 9.43], [6.18, 8.03, 9.94], [9.81, 0.61, 8.83], [6.4, 0.61, 10.39], [0.46, 2.55, 10.34], [3.43, 8.62, 9.03], [6.85, 0.11, 4.42], [6.1, 7.53, 4.37], [8.21, 2.61, 9.27], [2.02, 0.42, 9.83], [5.67, 3.92, 7.66], [1.81, 1.77, 4.68], [4.73, 1.88, 5.68], [9.37, 0.84, 4.09], [0.61, 6.99, 2.92], [1.62, 7.08, 0.41], [6.05, 4.25, 3.35], [9.19, 1.36, 1.02], [3.95, 10.0, 4.14], [6.78, 6.92, 7.14], [2.67, 10.46, 6.54], [3.45, 2.47, 0.54], [2.83, 4.43, 6.37], [9.39, 7.42, 8.55], [3.98, 6.71, 6.74], [1.34, 4.26, 2.03], [0.96, 1.59, 2.06], [6.89, 6.28, 2.01], [0.26, 4.45, 5.8], [1.67, 7.41, 5.34], [7.44, 5.63, 9.51], [6.81, 1.78, 2.29], [3.0, 4.19, 9.38], [0.69, 8.98, 7.81], [5.26, 9.4, 7.07], [1.57, 6.47, 8.18], [4.56, 10.29, 1.17], [3.35, 5.49, 3.8], [9.83, 7.02, 5.92], [1.74, 9.62, 2.25], [7.01, 0.99, 7.5], [0.45, 9.45, 4.82], [8.73, 9.53, 6.59], [8.18, 5.46, 4.42], [4.64, 6.0, 9.09], [8.88, 8.05, 3.85]], "Sn": [[0.21, 8.21, 1.35], [5.19, 1.67, 1.0], [5.08, 7.74, 8.13], [8.22, 0.67, 5.87], [0.22, 0.49, 0.04], [2.31, 6.06, 2.02], [5.87, 2.32, 4.05], [9.05, 3.81, 5.31], [10.3, 3.16, 1.56], [0.59, 0.24, 3.48], [5.15, 6.13, 3.02], [8.17, 0.31, 2.54], [10.33, 5.91, 7.55], [7.86, 7.2, 5.44], [2.54, 2.26, 9.39], [10.07, 2.65, 8.41]], "Zn": [[3.71, 10.34, 8.19], [5.51, 9.32, 5.14], [2.61, 2.79, 2.31]]}}, "density": {"method": "The volume that VASP's r²SCAN+rVV10 gave after the learned potential's quench.", "known_error": "It was 4% from the measured density (root mean square) in 45 oxide glasses and dense films.", "g_per_cm3": 5.86}, "thermal_conductivity": {"method": "Calculated by the harmonic theory of Allen and Feldman, in r²SCAN+rVV10 without spin, by our plane-wave PAW DFT code. That relaxed the cell's atoms again at its volume, to 0.003 eV/Å, and found its force constants by perturbation theory, at 500 eV and Γ. They were interpolated to 4×4×4 wavevectors, with the long-ranged forces of the Born charges. A mode's diffusivity sums its couplings to the others by the heat flux, and we gave that sum's delta function a Gaussian's standard deviation of 1.1 meV, which is four spacings of the lower half of the modes. The modes have Bose–Einstein statistics, and the structure is frozen at every temperature. Anharmonicity, the long free paths of sound waves, any electrons' heat and a film's interfaces are left out.", "known_error": "It usually reads low, and it failed its check on films. For about 55 bulk oxide glasses at room temperature, it gave a median 0.8 of the measured value, and 0.65 to 1.1 for eight in ten. About a quarter of those were measured as diffusivities, which we multiplied by our own heat capacities. For 19 oxide and nitride films the median was 0.8 too, but that range was 0.5 to 1.6, and it predicted the changes between one laboratory's films no better than assuming none. In–Zn and In–Ga–Zn oxides read 0.45 to 0.75, and no oxide of Hf or Zr could be checked. Other temperatures are nearly unchecked, and the cold values can be much lower still, as Si₃N₄'s was at 100 K.", "at_300_k_w_per_m_k": 0.826, "along_x_y_and_z_at_300_k_w_per_m_k": [0.845, 0.823, 0.809], "by_temperature_w_per_m_k": {"100 K": 0.441, "150 K": 0.594, "200 K": 0.699, "250 K": 0.773, "300 K": 0.826, "400 K": 0.891, "500 K": 0.928, "600 K": 0.95}}, "dielectric_response": {"method": "Perturbation theory in r²SCAN+rVV10 by our DFT code, on a shifted 2×2×2 mesh, with the ions' part from the harmonic modes at Γ. One soft mode can dominate that part in a cell.", "known_error": "These weren't themselves checked against measurements. In 356 oxide cells both constants were a median 2% above those of a method in VASP, whose static constant erred by about 25% against measured oxides. That one was 1.6 to 1.8 times too high for five of nine films with much La or Zr, and only 0.4 to 0.6 of the four highest measured constants, those of Nb₂O₅, SrTa₂O₆, LaLuO₃ and a bismuth borate.", "electronic_dielectric_constant": 3.91, "static_dielectric_constant": 13.1, "mean_born_charges_e": {"Al": 3.04, "Ga": 3.0, "O": -2.03, "Sn": 4.07, "Zn": 2.18}}, "run_times": ["r²SCAN+rVV10 relaxation, perturbation theory with a field and Allen–Feldman sums in our DFT code (99 atoms): 504 s on 16 vCPUs (AMD EPYC)."]}